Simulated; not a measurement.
{"formula": "Tc", "space_group": "P6_3/mmc", "property": "the elastic constants, and the bulk, shear and Young's moduli", "method": {"name": "small strains, starting from the crystal as relaxed in vdW-DF3-opt2", "program": "VASP 6.6.1", "run_in": "vdW-DF3-opt2", "as_run": ["VASP strained the relaxed crystal, in vdW-DF3-opt2."], "in_general": "The cell is strained slightly along each independent direction, its atoms are relaxed, and the elastic constants are read from the stresses, in the ground state's own method and magnetic order. The moduli are Hill's means for a dense polycrystal at 0 K. They say how a perfect crystal gives at first, and nothing of when it yields or breaks. Our DFT code, VASP or ABINIT gives the forces and stresses, and our own scripts fit the constants to them. Outside our DFT code they also relax the atoms, and they correct VASP's stress for its cutoff."}, "notes": ["VASP strained the relaxed crystal, in vdW-DF3-opt2."], "structure": {"cell": {"a": 2.739, "c": 4.38}, "sites": [["Tc", "2c", "1/3", "2/3", 0.25]], "relaxed_in": "vdW-DF3-opt2", "starting_structure": "a measured one from the Crystallography Open Database"}, "values": {"bulk_modulus_in_GPa": 313, "shear_modulus_in_GPa": 144, "Young's_modulus_in_GPa": 375}, "notes_on_the_results": {"notes": ["Elastic constants in GPa (atoms relaxed under strains of about 2%, x along a and y in the plane of a and b): C₁₁ = 509, C₁₂ = 237, C₁₃ = 189, C₃₃ = 572, C₄₄ = 133.", "A polycrystal, by Hill's mean: bulk modulus 313 GPa, shear modulus 144 GPa, Young's modulus 375 GPa, Poisson's ratio 0.30."]}, "run_times": {"this_calculation": ["The learned potential PET-OMat, finite-difference Hessian to precondition DFT's relaxation, 4 runs (2 atoms): 1 to 9 s each on 4 vCPUs (AMD EPYC), summing to 19 s.", "VASP, vdW-DF3-opt2 relaxation in a fixed cell for the elastic constants, 4 runs (2 atoms, 17,100 k-points): from 72 s (1 step) to 39 min (9 steps) on 16 vCPUs, summing to 74 min.", "Together these used 20 vCPU-hours."]}}